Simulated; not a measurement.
{"formula": "FeSn", "space_group": "C2/m", "property": "band gap", "method": {"name": "HSE06, without phonons or spin–orbit coupling", "program": "dft", "known_error": "In our tests HSE06 closed several narrow gaps, of up to 0.3 eV, and an optical one of 0.75 eV. A zero can also be false where the real crystal has a lower symmetry."}, "notes": ["The remaining notes are on the crystal's structure and ground state.", "r²SCAN puts the magnetic metals Cr, Fe and Co too low in energy beside many of their compounds, so one that has been made can seem unstable, most of all where that element is among its competing phases. r²SCAN puts grey tin, the reference for Sn, about 0.1 eV per atom too far below white tin, the metal (against the real difference in Mehl et al., arXiv:2010.07168). So a metal's formation energy can be about 0.1 eV too high for each Sn atom, as our fit to measured intermetallics also finds, with a wide scatter. That changes its energy above the hull only where elemental Sn is a competing phase.", "r²SCAN can give a metal moments that are too large, or that the real one lacks, and can choose the wrong order."], "caution": "The crystal's structure or ground state is in some doubt; see the notes after the results.", "values": {"band_gap_eV": 0.0}, "measured": ["Measured on FeSn (P6/mmm): band gap 0 eV (metallic, no gap)."], "structure": {"cell": {"a": 12.689, "b": 4.39, "c": 5.307, "beta": 104.91}, "sites": [["Fe", "2a", 0, 0, 0], ["Fe", "2c", 0, 0, 0.5], ["Fe", "4i", 0.2024, 0, 0.3752], ["Sn", "4i", 0.186, 0, 0.8535], ["Sn", "4i", 0.4294, 0, 0.7029]], "relaxed_in": "r²SCAN", "starting_structure": "a guess, made by putting other elements into another crystal's structure, and relaxing or resizing it with learned potentials"}, "ground_state": {"method": "r²SCAN", "program": "dft", "energy_above_hull_meV_per_atom": 139, "band_gap_eV": 0.0, "band_gap_with_spin_orbit_eV": 0.0, "magnetic_order": "ferromagnetic"}, "notes_on_the_results": {"notes": ["Neither spin has a gap at the Fermi level in HSE06.", "The remaining notes are on the crystal's structure and ground state.", "Another structure of this formula, a measured one (COD 1523159) in space group P6/mmm, lies 71 meV per atom below the crystal."]}, "run_times": {"this_property": ["HSE06 single point with band energies (8 atoms, 100 k-points, bands at 14 k-points, spin-polarised): 7.3 min on 16 vCPUs (AMD EPYC).", "HSE06 single point (8 atoms, 100 k-points, spin-polarised): 3.3 min on 16 vCPUs (AMD EPYC).", "Together these used 2.8 vCPU-hours."]}}